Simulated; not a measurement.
{"formula": "KBa2USe5", "space_group": "Immm", "property": "magnetic ground state among collinear orders", "method": {"name": "r²SCAN+rVV10", "program": "dft", "known_error": "On compounds of Ce, Yb and the actinides in our tests, it told rightly whether a magnet has a net moment or is an antiferromagnet in 29 of 41, and gave moments to 30 of 43 that have no magnetic order. Its competing phases and elements may have used any of our builds. Put on one zero, their energies agreed within 0.13 meV per atom in nine of ten, but about one magnetic run in fifty ended in another state."}, "notes": ["The moments are spins alone, and a site's is that within a sphere whose radius is about 0.4 of its atom's shortest bond.", "A label such as Se2 counts that element's sites, in the structure's order.", "The values with spin–orbit coupling rest on a further run, with no atom moved and the spins started along c. All the others leave it out. A small change in an actinide's spin doesn't show that the coupling matters little.", "A partly filled 5f shell has several states in r²SCAN, and a calculation can end in one that is up to 0.1 eV per atom above the lowest, with another gap and another ranking of the magnetic orders.", "The moments on uranium are the spins alone, without the orbital moment, which opposes the spin and is usually as large or larger. The real moments on uranium, and their order, may be quite different, or they may vanish.", "r²SCAN puts the filled 5f levels of uranium too high and the empty ones too low, so the real gap may be much wider than r²SCAN's.", "With spin–orbit coupling a gap in r²SCAN+rVV10 is usually too narrow, so it needn't be nearer the real one than the gap without."], "caution": "Some of these results are doubtful; see the notes after them.", "structure": {"cell": {"a": 5.326, "b": 7.774, "c": 15.433}, "sites": [["K", "2a", 0, 0, 0], ["Ba", "4j", 0.5, 0, 0.2903], ["U", "2c", 0.5, 0.5, 0], ["Se", "2d", 0.5, 0, 0.5], ["Se", "8l", 0, 0.2394, 0.3697]], "relaxed_in": "r²SCAN+rVV10", "starting_structure": "a calculated one from the Alexandria database"}, "values": {"magnetic_order": "antiferromagnetic", "kind_of_order_is_decided_in_this_method": true, "net_moment_μB_per_formula_unit": 0.0, "site_moments_μB": {"U": [1.28, -1.28], "Se2": [0.05, -0.05]}, "with_spin_orbit": {"sizes_of_spin_moments_μB": {"U": 1.17}}, "without_it_on_the_same_k_points": {"sizes_of_spin_moments_μB": {"U": 1.28}}, "list_of_orders": [{"order": "the ground state's order (spins opposed in all of the U–U pairs at 5.33 Å, all at 7.77 Å and half at 9.04 Å)", "energy_meV_per_magnetic_atom": -11.5}, {"order": "spins opposed in all of the U–U pairs at 5.33 Å, none at 7.77 Å and half at 9.04 Å", "energy_meV_per_magnetic_atom": -10.7}, {"order": "spins opposed in none of the U–U pairs at 5.33 Å, all at 7.77 Å and half at 9.04 Å", "energy_meV_per_magnetic_atom": -1.2}, {"order": "spins opposed in none of the U–U pairs at 5.33 Å, none at 7.77 Å and all at 9.04 Å", "energy_meV_per_magnetic_atom": -0.6}, {"order": "parallel spins", "energy_meV_per_magnetic_atom": 0}]}, "ground_state": {"method": "r²SCAN+rVV10", "program": "dft", "energy_above_hull_meV_per_atom": 61}, "notes_on_the_results": {"notes": ["By their coarse meshes of k-points, the list's energies can be several meV off.", "Spins are opposed in all of the U–U pairs at 5.33 Å. The spins form alternating (110) layers, 4.4 Å apart. The pairs that Se bridges at over 140° are U–Se–U at 5.33 Å (180°), all opposed.", "This is the lowest state found from six collinear starts. The list's distances and energies, per U, are from rougher runs with fewer k-points, on the structure relaxed from parallel spins. With the two compared states relaxed and with the full k-points, this state lies 11.7 meV per U below parallel spins. The list leaves out the state without moments, which lies at +736."]}}